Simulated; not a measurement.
{"formula": "Pt2Si", "space_group": "I4/mmm", "property": "phonon spectrum", "method": {"name": "harmonic phonons by finite displacements in r²SCAN", "program": "The DFT code for the forces and phonopy 4.13 for the interpolation, with our own scripts for the force constants and sums", "known_error": "In our tests on crystals that r²SCAN makes metals without moments, the entropy at 298 K was typically 2% from the measured one and at worst 13% too low (13 crystals), the highest optical frequency at Γ, without any longitudinal shift, typically 4% and at worst 14% (14), and the zone's boundary wasn't tested."}, "notes": ["The force constants are from frozen waves at 10 distinct wavevectors, on a superlattice that is at least 11 Å across.", "The electrons are smeared by 0.15 eV, which weakens any anomaly that comes from the Fermi surface.", "The sums over the modes are given whether or not the crystal survives to each temperature, and leave out anharmonicity, thermal expansion and the electrons' part.", "The k-points can move a metal's low modes far: in our tests a denser mesh raised one by half in one metal, and made a large imaginary one real in another.", "An instability that the Fermi surface causes between the calculated wavevectors could be missed, as could a weak one to a uniform strain.", "The Debye temperature is that of a Debye spectrum with the same mean frequency, and can lie far from the usual one, which rests on the sound waves.", "The dispersion's lines are in the reciprocal axes of the conventional cell, and run from Γ up to the wave that doubles the primitive cell. A point with * is interpolated, which is least sure for the lowest branches, and can make a real mode imaginary.", "Wavevectors q are in the reciprocal axes of the conventional cell.", "The values leave out spin–orbit coupling."], "values": {"has_imaginary_modes": false, "highest_frequency_cm-1": 437, "optical_frequencies_at_gamma_cm-1": [141, 180, 180, 321, 321, 333], "frequencies_at_zone_boundary_cm-1": {"q = (1/2, 0, 1/2)": [75, 107, 116, 131, 137, 147, 309, 324, 365], "q = (0, 0, 1)": [79, 79, 102, 148, 154, 154, 308, 308, 437], "q = (1/2, 1/2, 0)": [88, 92, 93, 102, 146, 190, 314, 339, 387]}, "dispersion_cm-1": {"(ζ, 0, 0)": {"ζ = 0": [0, 0, 0, 141, 180, 180, 321, 321, 333], "ζ = 1/4*": [42, 65, 90, 135, 162, 166, 321, 333, 338], "ζ = 1/2": [77, 115, 124, 127, 133, 149, 312, 346, 346], "ζ = 3/4*": [91, 96, 97, 130, 144, 169, 307, 322, 396], "ζ = 1": [79, 79, 102, 148, 154, 154, 308, 308, 437]}, "(ζ, ζ, 0)": {"ζ = 0": [0, 0, 0, 141, 180, 180, 321, 321, 333], "ζ = 1/8*": [27, 30, 77, 137, 168, 176, 319, 333, 335], "ζ = 1/4": [54, 59, 127, 137, 138, 165, 316, 334, 362], "ζ = 3/8*": [78, 83, 103, 113, 152, 177, 314, 337, 381], "ζ = 1/2": [88, 92, 93, 102, 146, 190, 314, 339, 387]}, "(0, 0, ζ)": {"ζ = 0": [0, 0, 0, 141, 180, 180, 321, 321, 333], "ζ = 1/4*": [29, 29, 51, 131, 178, 178, 318, 318, 356], "ζ = 1/2": [54, 54, 96, 111, 172, 172, 313, 313, 399], "ζ = 3/4*": [71, 71, 102, 133, 161, 161, 309, 309, 428], "ζ = 1": [79, 79, 102, 148, 154, 154, 308, 308, 437]}}, "density_of_states": {"bin_width_cm-1": 25, "percent_of_modes": [0, 2, 6, 17, 14, 13, 12, 3, 0, 0, 0, 0, 13, 10, 8, 2, 1, 0]}, "mean_frequency_cm-1": 190, "mean_frequency_by_element_cm-1": {"Pt": 124, "Si": 323}, "debye_temperature_of_the_mean_frequency_K": 365, "widest_gap_cm-1": 117, "branch_groups": [{"branches": 6, "range_cm-1": [0, 190], "kinetic_energy_percent": {"Pt": 97}}, {"branches": 3, "range_cm-1": [307, 437], "kinetic_energy_percent": {"Si": 93}}], "zero_point_energy_meV_per_atom": 35.4, "vibrational_free_energy_meV_per_atom": {"50 K": 35, "100 K": 31, "200 K": 12, "298 K": -17, "600 K": -147, "1000 K": -379}, "vibrational_entropy_J_per_K_mol_atoms": {"50 K": 3.7, "100 K": 11.3, "200 K": 23.8, "298 K": 32.5, "600 K": 49.2, "1000 K": 61.7}, "isochoric_heat_capacity_J_per_K_mol_atoms": {"50 K": 7.5, "100 K": 14.7, "200 K": 20.8, "298 K": 22.8, "600 K": 24.4, "1000 K": 24.7}, "isochoric_specific_heat_at_298_K_J_per_g_K": 0.164, "mean_on_site_force_constant_N_per_m": {"Pt": 207, "Si": 180}, "rms_displacement_along_one_axis_at_298_K_Å": {"Pt": 0.066, "Si": 0.072}, "rms_displacement_along_one_axis_at_0_K_Å": {"Pt": 0.029, "Si": 0.046}, "rms_displacement_by_axis_at_298_K_Å": {"Pt": {"c": 0.074, "perpendicular to c": 0.061}, "Si": {"c": 0.071, "perpendicular to c": 0.072}}}, "structure": {"cell": {"a": 3.945, "c": 5.952}, "sites": [["Pt", "4d", 0, 0.5, 0.25], ["Si", "2a", 0, 0, 0]], "relaxed_in": "r²SCAN", "starting_structure": "a measured one from the Crystallography Open Database"}, "ground_state": {"method": "r²SCAN", "program": "dft", "energy_above_hull_meV_per_atom": 0, "magnetic_order": "none"}, "notes_on_the_results": {"notes": ["The zone's boundary is listed only where a wave doubles the cell. The softest mode there has 92% of its kinetic energy on Pt, and moves the atoms mostly along c."]}, "run_times": {"this_property": ["r²SCAN single point, 23 runs: from 7 s (3 atoms, 3,072 k-points) to 87 s (6 atoms, 1,536 k-points) on 16 vCPUs, summing to 12 min.", "phonopy, phonon spectrum and thermal properties from given force constants (3 atoms): 2 s on 4 vCPUs (AMD EPYC).", "phonopy, phonon density of states from given force constants (3 atoms): 2 s on 4 vCPUs (AMD EPYC).", "phonopy, phonon dispersion from given force constants (3 atoms): 2 s on 4 vCPUs (AMD EPYC).", "Together these used 3.3 vCPU-hours."]}}